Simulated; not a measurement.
{"material": "YAg2In", "space_group": "Fm-3m (225)", "method": "Plane-wave PAW DFT in our DFT code, on a perfect, fully ordered crystal, which may really be disordered, or stable only at another pressure or temperature. The main method, r²SCAN, relaxed it at 0 K within its space group, and searched its primitive cell for a lower electronic or magnetic state. Its Fermi surface is in r²SCAN, PBEsol, LAK (the meta-GGA of Lebeda, Aschebrock and Kümmel), HSE06 and r²SCAN with spin–orbit coupling, all from that structure and any moments, with no further search. Spin–orbit coupling is left out unless it's named. The interpolated bands were cut into sheets at a row of energies, for a thermal mean at 295 K, and Chambers's formula was summed over the electrons' semiclassical orbits on them, without magnetic breakdown. Except in any section on phonons, the scattering isn't calculated. Every state is assumed to have either the same mean free path λ or the same relaxation time, whose size then cancels from the weak-field Hall coefficient. In r²SCAN with spin–orbit coupling the sheets are the program's coarser ones, since the run with the usual ones failed. The Hall tensors for assumed scattering in r²SCAN with spin–orbit coupling, at 295 K, and any bands' parts of them, come instead from further runs, in which our own code summed the weak-field limit of Chambers's formula over the sheets' triangles, with no orbits. Those sheets were cut at the usual accuracy.", "definitions": "The Hall tensor R is that of E = (R B) × J, and is negative for electrons. Its mean is a third of its trace. The Hall density is 1/|eR|, from that mean, and counts the carriers only for a single round pocket. ρλ is the resistivity times an equal path, and its mean is that of the mean conductivity. The Hall mobility is the size of the mean R over the mean resistivity, so in an anisotropic metal it mixes directions. It's left out where the anisotropy is extreme, or puts it above the mobility for every choice of axes. The ballistic conductance is per area of the named plane. x lies along a, y in the plane of a and b, and z at right angles to both.", "tests": "Our tests, as shares of a Hall tensor's largest component (or of 0.5e-10 m³/C, if that is more), for assumed scattering: in the main method, finer meshes and sheets moved about 4,000 metals' tensors at 0 K by a median 0.3%, about one in 100 by over 10%, and the worst by 56%. Our own sum over the triangles stands in for the orbits where the usual sheets failed, where ρλ differs over tenfold between directions, or where the tensors at 0 and 295 K lie very far apart. In PBEsol, VASP with BoltzTraP2 repeated 131 cells of up to 8 atoms within a median 2.5% for equal paths and 5% for equal times, though a tenth were over about 20% off, and the worst 73%. The finer settings moved the mean transverse magnetoresistance at 100 T nm by a median 0.3% of itself and up to 20%, where it's over 0.001%. HSE06's k-mesh is twice as coarse as the others', and neither it nor the phonons' meshes were tested.", "lab_check": "Our Hall coefficients missed their lab check, which was fixed beforehand for equal paths. In 15 nonmagnetic compounds at room temperature, two of them silicides and none an aluminide, the main method's differed from the measured ones by a median 59%, with one sign wrong, and 5 of 14 elements' signs were wrong too. For equal times the compounds' differed by 57%, with no sign wrong. With the phonons' own scattering they differed by 39%, with no sign wrong, in the 14 that gave a value. Most of the measurements are of films or were read off figures, and three doubtful ones were left out. Other studies of three of our worst misses, which we looked for only afterwards, differ from those used by up to tenfold and lie nearer to ours, so these figures may overstate our errors up to twofold.", "series": ["Crystals in Fm-3m with 2 Ag, 1 In and 1 X in the primitive cell: Hall coefficients", "Crystals in Fm-3m with 1 In, 1 Y and 2 X in the primitive cell: Hall coefficients"], "doubts": ["Some of these results are doubtful; see the notes after them."], "with_the_phonons'_scattering": {"method": "The linearised Boltzmann equation was solved at 295 K, at each functional's own 0 K lattice and without spin–orbit coupling, with harmonic phonons and their couplings from density-functional perturbation theory. It leaves out thermal expansion, anharmonicity, defects and all other scattering. The mean free path is ρλ over the resistivity, averaged over three axes.", "doubts": ["Some of these results are doubtful; see the notes after them."], "by_method": {"r²SCAN": {"Hall_coefficient_1e-10_m3_C": 0.089, "resistivity_uohm_cm": 20.6, "mean_free_path_nm": 7.94, "Hall_mobility_cm2_V_s": 0.43, "cell_lengths_A": [6.953, 6.953, 6.953]}, "PBEsol": {"Hall_coefficient_1e-10_m3_C": 0.598, "resistivity_uohm_cm": 20.0, "mean_free_path_nm": 7.76, "Hall_mobility_cm2_V_s": 3.0, "cell_lengths_A": [6.88, 6.88, 6.88]}, "RPBE": {"Hall_coefficient_1e-10_m3_C": 0.177, "resistivity_uohm_cm": 22.5, "mean_free_path_nm": 7.29, "Hall_mobility_cm2_V_s": 0.79, "cell_lengths_A": [7.095, 7.095, 7.095]}}, "the_resistivity's_lab_check": "This method missed its lab check. At room temperature the main method differed from the measured phonon-limited resistivities of 10 compounds by a factor of 1.6 on average (7 too low). Studies of one compound can differ by 70%. It differed from 16 less certain values, most of which include defects' resistance, by a factor of 1.9 on average (15 too low).", "notes_on_the_results": {"doubts": ["In r²SCAN and RPBE the program puts the Hall tensor's numerical error at over 5%."]}}, "Hall_coefficient_at_295_K_for_assumed_scattering_1e-10_m3_C": {"r²SCAN": {"equal_mean_free_paths": 0.855, "equal_relaxation_times": -0.607}, "PBEsol": {"equal_mean_free_paths": 1.6, "equal_relaxation_times": -0.196}, "LAK": {"equal_mean_free_paths": 0.063, "equal_relaxation_times": -1.28}, "HSE06": {"equal_mean_free_paths": 0.409, "equal_relaxation_times": -0.767}, "r²SCAN with spin–orbit coupling": {"equal_mean_free_paths": 0.469, "equal_relaxation_times": -0.842}}, "its_mean_for_equal_paths": {"sign": "All 5 methods with a value have it positive, though they share that assumption.", "range_across_methods_1e-10_m3_C": 1.54, "as_percent_of_their_mean_size": 230.0, "equal_times_give_the_opposite_sign_in": ["r²SCAN", "PBEsol", "LAK", "HSE06", "r²SCAN with spin–orbit coupling"]}, "by_band_in_r²SCAN_for_equal_paths": {"about": "The bands near the Fermi level, upwards in energy, but for those with next to no part. Two that a screw axis sticks together on a face of the zone count as one.", "bands": [{"percent_of_the_conductivity": 0.0, "part_of_the_mean_Hall_coefficient_1e-10_m3_C": 0.017}, {"percent_of_the_conductivity": 0.4, "part_of_the_mean_Hall_coefficient_1e-10_m3_C": 0.351}, {"percent_of_the_conductivity": 55.3, "part_of_the_mean_Hall_coefficient_1e-10_m3_C": 4.25}, {"percent_of_the_conductivity": 44.3, "part_of_the_mean_Hall_coefficient_1e-10_m3_C": -3.76}]}, "magnetoresistance": {"about": "The rise of the resistivity in a field, in % and to no finer than 0.001, for equal paths. It depends only on the field times the path. A mean is over fields and currents along x, y and z. These values have no lab check.", "transverse_mean": {"r²SCAN": {"100 T nm": 1.7, "1000 T nm": 54.0}, "PBEsol": {"100 T nm": 1.5, "1000 T nm": 53.0}, "LAK": {"100 T nm": 1.9, "1000 T nm": 56.0}, "HSE06": {"100 T nm": 1.8, "1000 T nm": 56.0}, "r²SCAN with spin–orbit coupling": {"100 T nm": 1.4, "1000 T nm": 52.0}}, "longitudinal_mean": {"r²SCAN": {"100 T nm": 1.0, "1000 T nm": 16.0}, "PBEsol": {"100 T nm": 0.85, "1000 T nm": 14.0}, "LAK": {"100 T nm": 1.2, "1000 T nm": 17.0}, "HSE06": {"100 T nm": 1.1, "1000 T nm": 17.0}, "r²SCAN with spin–orbit coupling": {"100 T nm": 0.73, "1000 T nm": 17.0}}}, "Fermi_surface": {"r²SCAN": {"rho_lambda_1e-16_ohm_m2": 16.4, "mean_speed_1e5_m_s": 7.96, "ballistic_conductance_1e15_S_m2": {"(001)": 0.446, "(110)": 0.446, "(111)": 0.476}}, "PBEsol": {"rho_lambda_1e-16_ohm_m2": 15.7, "mean_speed_1e5_m_s": 7.55, "ballistic_conductance_1e15_S_m2": {"(001)": 0.467, "(110)": 0.467, "(111)": 0.497}}, "LAK": {"rho_lambda_1e-16_ohm_m2": 18.1, "mean_speed_1e5_m_s": 7.83, "ballistic_conductance_1e15_S_m2": {"(001)": 0.402, "(110)": 0.406, "(111)": 0.433}}, "HSE06": {"rho_lambda_1e-16_ohm_m2": 17.3, "mean_speed_1e5_m_s": 8.72, "ballistic_conductance_1e15_S_m2": {"(001)": 0.42, "(110)": 0.423, "(111)": 0.452}}, "r²SCAN with spin–orbit coupling": {"rho_lambda_1e-16_ohm_m2": 16.7, "mean_speed_1e5_m_s": 7.95, "ballistic_conductance_1e15_S_m2": {"(001)": 0.438, "(110)": 0.438, "(111)": 0.468}}}, "at_0_K": {"Hall_coefficient_1e-10_m3_C": {"r²SCAN": {"equal_mean_free_paths": -0.106, "equal_relaxation_times": -0.717}}, "largest_change_of_a_component_with_finer_meshes_and_sheets_in_r²SCAN": {"equal_mean_free_paths": {"1e-10_m3_C": 0.006, "percent_of_the_largest_component": 5.8}, "equal_relaxation_times": {"1e-10_m3_C": 0.004, "percent_of_the_largest_component": 0.6}}}, "copper_calculated_likewise": {"Hall_coefficient_at_295_K_1e-10_m3_C": {"with_the_phonons'_scattering": {"r²SCAN": -0.399, "PBEsol": -0.389, "RPBE": -0.477}, "equal_mean_free_paths": {"r²SCAN": -0.357, "PBEsol": -0.358, "LAK": -0.35, "HSE06": -0.375}, "equal_relaxation_times": {"r²SCAN": -0.452, "PBEsol": -0.453, "LAK": -0.444, "HSE06": -0.472}}, "transverse_magnetoresistance_at_100_T_nm_percent": {"r²SCAN": 0.027, "PBEsol": 0.027, "LAK": 0.027, "HSE06": 0.028}}, "structure_in_r²SCAN": {"conventional_cell": {"lengths_A": [6.9529, 6.9529, 6.9529], "angles_deg": [90.0, 90.0, 90.0]}, "primitive_vectors_A": [[0.0, 3.4764, 3.4764], [3.4764, 0.0, 3.4764], [3.4764, 3.4764, 0.0]], "fractional_sites": [["Y", 0.0, 0.0, 0.0], ["Ag", 0.25, 0.25, 0.25], ["Ag", 0.75, 0.75, 0.75], ["In", 0.5, 0.5, 0.5]]}, "notes_on_the_results": {"doubts": ["The mean Hall coefficient's sign depends on the scattering: r²SCAN's for equal paths is the opposite of that for equal times, and so may be wrong.", "In r²SCAN its bands' parts of the mean Hall coefficient for equal paths nearly cancel, so unequal scattering could change even its sign."]}, "run_times": ["r²SCAN relaxation of the crystal, with a search for lower electronic states, in our DFT code (4 atoms): 26 s on 32 vCPUs (AMD EPYC).", "r²SCAN Fermi sheets at 295 K, with their orbits in a magnetic field, in our DFT code (4 atoms): 564 s on 16 vCPUs (Intel Xeon).", "r²SCAN Fermi sheets at 0 K, with their orbits in a magnetic field, in our DFT code, 2 runs (4 atoms): 18 to 19 s each on 16 vCPUs (AMD EPYC).", "PBEsol Fermi sheets at 295 K, with their orbits in a magnetic field, in our DFT code (4 atoms): 206 s on 16 vCPUs (Intel Xeon).", "LAK Fermi sheets at 295 K, with their orbits in a magnetic field, in our DFT code (4 atoms): 177 s on 16 vCPUs (AMD EPYC).", "HSE06 Fermi sheets at 295 K, with their orbits in a magnetic field, in our DFT code (4 atoms): 208 s on 16 vCPUs (Intel Xeon).", "r²SCAN with spin–orbit coupling Fermi sheets at 295 K, with their orbits in a magnetic field, in our DFT code, in which at least one calculation stopped for want of memory: 38 s on 16 vCPUs (AMD EPYC).", "r²SCAN with spin–orbit coupling Fermi sheets at 295 K, with their orbits in a magnetic field, in our DFT code (4 atoms): 57 s on 16 vCPUs (Intel Xeon).", "r²SCAN phonons and their Hall coefficient, in our DFT code (4 atoms): 790 s on 32 vCPUs (Intel Xeon).", "PBEsol relaxation of the crystal, with a search for lower electronic states, in our DFT code (4 atoms): 23 s on 32 vCPUs (Intel Xeon).", "PBEsol phonons and their Hall coefficient, in our DFT code (4 atoms): 821 s on 32 vCPUs (AMD EPYC 9755).", "RPBE relaxation of the crystal, with a search for lower electronic states, in our DFT code (4 atoms): 41 s on 32 vCPUs (Intel Xeon).", "RPBE phonons and their Hall coefficient, in our DFT code (4 atoms): 1,369 s on 32 vCPUs (Intel Xeon).", "r²SCAN with spin–orbit coupling Fermi sheets at 295 K, for the sum over their triangles, in our DFT code (4 atoms): 105 s on 16 vCPUs (AMD EPYC)."]}